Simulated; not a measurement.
{"formula": "Rb2(O2)Br2", "space_group": "P-3m1", "property": "electric field gradients and quadrupole couplings", "method": {"name": "r²SCAN+rVV10", "program": "dft", "known_error": "In our tests on 74 crystals, none a known magnet or with a U, 83 quadrupole couplings lay typically 10% from the measured ones, but small ones can be far off, and in four salts with nearly degenerate d orbitals Fe's Mössbauer splittings were mostly 1.6 to 3 times too large."}, "notes": ["The gradients are for atoms at rest. Vzz is the tensor's principal value of largest size. A coupling is the size of eQVzz/h, for the isotope's tabulated quadrupole moment Q (Stone, IAEA, INDC(NDS)-0833, 2021).", "The gradients are those of the magnetic state, whose order, uneven filling of the orbitals or slight distortion can give a site a gradient or an asymmetry that the structure's symmetry forbids. Where it makes a site's atoms differ, the largest is given. An NQR line leaves out the hyperfine field of that order, which would split it.", "The remaining notes are on the crystal's structure and ground state.", "Where the moments lie on non-metals, the gap in r²SCAN+rVV10 can be far narrower than a hybrid functional's.", "r²SCAN+rVV10 can choose the wrong magnetic order, or give one to a crystal that really has none."], "caution": "The crystal's structure or ground state is in some doubt; see the notes after the results.", "structure": {"cell": {"a": 5.843, "c": 6.802}, "sites": [["Rb", "2d", "1/3", "2/3", 0.2494], ["Br", "2d", "1/3", "2/3", 0.7484], ["O", "2c", 0, 0, 0.089]], "relaxed_in": "r²SCAN+rVV10", "starting_structure": "a calculated one from the Alexandria database"}, "values": {"sites": {"Rb": {"Vzz_1e21_V_per_m2": -1.22, "asymmetry": 0.02, "isotope": "87Rb", "quadrupole_coupling_size_MHz": 3.95, "highest_NQR_line_MHz": 1.97}, "Br": {"Vzz_1e21_V_per_m2": 0.34, "asymmetry": 0.08, "Vzz_axis": "along c (towards a neighbouring Rb)", "isotope": "79Br", "quadrupole_coupling_size_MHz": 2.55, "highest_NQR_line_MHz": 1.28}, "O": {"Vzz_1e21_V_per_m2": 14.7, "asymmetry": 0.0, "isotope": "17O", "quadrupole_coupling_size_MHz": 9.08, "highest_NQR_line_MHz": 2.72}}}, "ground_state": {"method": "r²SCAN+rVV10", "program": "dft", "energy_above_hull_meV_per_atom": 44, "magnetic_order": "ferromagnetic", "kind_of_order_is_decided_in_this_method": false}, "notes_on_the_results": {"notes": ["By Löwdin's projections, Br's p orbital along the axis of Vzz holds 1.93 electrons, and the two across it 1.93 each on average. These counts move charge from anions to cations, so they compare only between sites with like neighbours, and to about 0.03 electron. In our tests an imbalance of under 0.2 electron followed the gradient poorly.", "The remaining notes are on the crystal's structure and ground state.", "The crystal's relaxation began in space group C2/m with 6 atoms in the primitive cell, and ended within 0.03 Å of the higher symmetry of space group P-3m1.", "The magnetic order is undecided, since the lowest states are too close to rank with confidence."]}, "run_times": {"this_property": ["r²SCAN+rVV10 single point with electric field gradients (6 atoms, 252 k-points, spin-polarised): 15 s on 16 vCPUs (Intel Xeon).", "r²SCAN+rVV10 single point (6 atoms, 252 k-points, spin-polarised): 15 s on 16 vCPUs (Intel Xeon).", "Together these used 8.0 vCPU-minutes."]}}